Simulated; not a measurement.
{"formula": "BiMnSe2Br", "space_group": "C2/m", "property": "refractive index and optical absorption", "method": {"name": "r²SCAN+rVV10 by independent particles, moved to HSE06's gap, without excitons, local fields, phonons or spin–orbit coupling", "program": "dft", "known_error": "We have no test on magnets, and in our tests on 54 other crystals with direct gaps over 1.2 eV, it missed the refractive index measured below the gap by 3% on average."}, "notes": ["In a magnet one shift for all transitions is crude, and those within an ion's own shell, which colour many such crystals, are missing. If p, d or f levels of Bi form a band edge, spin–orbit coupling mixes them, which can brighten a weak or forbidden transition, though not one that parity forbids, and can shrink the spread between polarisations.", "The onsets share the error of HSE06's gap. In our tests on 44 magnetic insulators of 3d metals, HSE06 missed the measured gap, mostly an edge of absorption, by 0.7 eV on average, and was usually too wide.", "The remaining notes are on the crystal's structure and ground state.", "Without spin–orbit coupling, the gap in r²SCAN+rVV10 of a compound of Pb, Bi or Po can be far wider than the real one, as it is in PbTe and Bi₂Te₃.", "With spin–orbit coupling a gap in r²SCAN+rVV10 is usually too narrow, so it needn't be nearer the real one than the gap without.", "r²SCAN+rVV10 can choose the wrong magnetic order, or give one to a crystal that really has none."], "caution": "Some of these results are doubtful; see the notes after them.", "values": {"refractive_index_at_long_wavelengths": 3.01, "electronic_permittivity": 9.06, "refractive_index_at_589_nm": 3.49, "refractive_index_at_589_nm_by_polarisation": {"at 26° from c": 3.12, "at 40° from a": 3.63, "at 32° from b": 3.68}, "birefringence_at_long_wavelengths": 0.341, "birefringence_at_589_nm": 0.555, "abbe_number": null, "onset_of_direct_absorption_at_1_per_μm_eV": 2.3, "onset_above_band_gap_eV": 0.32, "onset_of_direct_absorption_at_10_per_μm_eV": 2.66, "direct_absorption_at_589_nm_per_μm": 0.011, "efficiency_of_an_ideal_solar_cell_0.5_μm_thick_by_direct_absorption_percent": 14.6}, "structure": {"cell": {"a": 12.978, "b": 4.021, "c": 9.817, "beta": 89.69}, "sites": [["Bi", "4i", 0.2816, 0, 0.2007], ["Mn", "2a", 0, 0, 0], ["Mn", "2c", 0, 0, 0.5], ["Se", "4i", 0.0715, 0, 0.7511], ["Se", "4i", 0.3641, 0, 0.944], ["Br", "4i", 0.3674, 0, 0.5654]], "relaxed_in": "r²SCAN+rVV10", "starting_structure": "a calculated one, made by putting other elements into a structure from the Materials Project or the Crystallography Open Database and relaxing it with the learned potential PET-OMat"}, "ground_state": {"method": "r²SCAN+rVV10", "program": "dft", "energy_above_hull_meV_per_atom": 0, "magnetic_order": "antiferromagnetic"}, "notes_on_the_results": {"notes": ["Every transition is moved up by 0.59 eV, which makes the least direct gap 2.10 eV, as in HSE06. The band gap in HSE06 is 1.98 eV, and without phonons nothing is absorbed between the two.", "The transition across r²SCAN+rVV10's least direct gap is forbidden or nearly so: its Kane energy 2|p|²/m is under 0.01 eV. The first transition at that point whose mean Kane energy is 1 eV or more lies 0.91 eV higher.", "Some polarisation reaches 1 per μm at 2.24 eV, and at 2.46 eV all of them do, a spread of 0.21 eV. The first polarisation lies at 49° from c and the last at 25° from c, 64° apart.", "Up to 9 eV, the mean ε₂, smoothed by 0.1 eV, has a peak of 15 at 3.8 eV.", "Light of 589 nm lies above the direct gap, so the index there is the real part of a complex one, which we haven't tested and which can change fast with the wavelength. The mean index rises by 0.6281 from 656 to 486 nm, for an Abbe number of 4.0, which doesn't count, since the crystal absorbs at or near those wavelengths.", "Sunlight (AM1.5G) offers 15.0 mA/cm² above the band gap of 1.98 eV, of which a film 500 nm thick on a mirror, with no reflection at its front, absorbs 9.5 by direct transitions. With only the radiative loss of a perfect absorber with that gap, a film's efficiency would be 14.6%.", "Spin–orbit coupling, which is left out, narrows the band gap by an estimated 0.51 eV, and may move the onsets by as much. The absorption at 589 nm could then be much stronger. A solar cell's efficiency could be far from this one.", "The remaining notes are on the crystal's structure and ground state.", "The ground state's band edges weren't searched for again with spin–orbit coupling, so its gap with that may be too wide."]}, "run_times": {"this_property": ["HSE06 single point with band energies (20 atoms, 18 k-points, bands at 7 k-points, spin-polarised): 65 s on 32 vCPUs (Intel Xeon).", "r²SCAN+rVV10 single point with independent-particle optics (20 atoms, 80 k-points, 40-point k-mesh for the optics, 251 bands, k·p interpolation between the k-points, spin-polarised): 2.6 min on 16 vCPUs (Intel Xeon).", "r²SCAN+rVV10 single point with independent-particle optics (20 atoms, 80 k-points, 1 k-point for the optics, 56 empty bands, spin-polarised): 83 s on 16 vCPUs (Intel Xeon).", "Together these used 98 vCPU-minutes."]}}